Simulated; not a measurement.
{"title": "Oxidant's insertion, on hydroxylated monoclinic HfO₂(-111), with 2.3 terminal OH and 2.3 bridging OH per nm²: first HfCp(NMe₂)₃ binds at O–H and loses NMe₂ as HNMe₂; and in this step O₃ enters a C–H bond of the grafted group's NMe₂", "sort": "oxidant's insertion", "process": "Steps of this sort occur in a co-reactant's half-cycle of atomic layer deposition. These molecules and this surface are one of many combinations that were calculated for comparison, and need not be a working process.", "equation": "O–Hf(C₅H₅)(NMe₂)₂* + O₃ → O–Hf(C₅H₅)(NMe₂)(NMeCH₂–OOOH)*", "notation": "A star marks what is bound to the surface. The atoms before a grafted atom count the surface's hydrogens that its ligands have taken, and it may be bonded to more. Cp is cyclopentadienyl and NMe₂ is dimethylamido.", "surface": "hydroxylated monoclinic HfO₂(-111), with 2.3 terminal OH and 2.3 bridging OH per nm², carrying the product of O–H* + HfCp(NMe₂)₃ → O–Hf(C₅H₅)(NMe₂)₂* + HNMe₂. Its Hf atom is bonded to two O of the face's own", "molecules": ["HfCp(NMe₂)₃, (cyclopentadienyl)tris(dimethylamido)hafnium", "O₃, ozone"], "series": [{"series": "on several surfaces: first HfCp(NMe₂)₃ binds at X–H and loses NMe₂ as HNMe₂; and in this step O₃ enters a C–H bond of the grafted group's NMe₂", "what_changes": "the surface", "here": "hydroxylated monoclinic HfO₂(-111), with 2.3 terminal OH and 2.3 bridging OH per nm²"}, {"series": "on hydroxylated monoclinic HfO₂(-111), with 2.3 terminal OH and 2.3 bridging OH per nm²: first a precursor of Hf binds at O–H and loses NMe₂ as HNMe₂; and in this step O₃ enters a C–H bond of the grafted group's NMe₂", "what_changes": "the rest of the precursor", "here": "HfCp(NMe₂)₃"}], "method": {"slab": "The slab was cut from the bulk crystal, with 3 trilayers, of which the lowest is held. Water was split on it, at places that were sought with the learned potential PET-MAD and ranked in r²SCAN+rVV10. Its back has the same ending, which is held too. The cell has r²SCAN+rVV10's own lattice constants. A terminal OH can lean over to bridge two Hf at almost no change of energy, so an adsorbate can move it. On the like face of ZrO₂ every OH is bridging. For this record DFT relaxed all but the 45 held atoms of the slab's 154 (Hf₃₇C₉H₂₈N₂O₇₈), in a periodic cell of 11.87 by 12.09 Å at 114° (1.31 nm²) that is 27.5 Å high.", "dft": "Plane-wave PAW DFT in our DFT code, with a cutoff of 540 eV (around which the plane waves fade out), the Γ point alone, Gaussian smearing of 0.01 eV and a dipole correction. Each gas is one molecule in a box, at the same cutoff. Structures were converged on r²SCAN+rVV10's own forces, to 0.03 eV/Å unless a doubt says otherwise, by our optimiser, in which a learned potential only chooses the next point. Each energy is then a single point with a search for lower electronic states, magnetic ones included. The values in HSE06-D3(BJ), rev-vdW-DF2 and RPBE are such single points on r²SCAN+rVV10's structures, and not those methods' own minima or saddles. RPBE has no dispersion term, so can put a state that dispersion binds, as it does a large adsorbed molecule, far too high.", "search": "Paths were searched with the potential PET-MAD (PET-MAD-S 1.6, learned from r²SCAN without spin), with D3(BJ) added. From 6 choices of reacting atoms it relaxed 224 poses with the bonds half made, tried to climb from 36 of them to saddles, and drove the bonds from 52 other starts, and found 9 paths, repeats included. The choices were of these sorts: at a CH₃ bonded to one N; at a CH₃ bonded to one Hf and one N. A second learned potential made 168 further searches for saddles and relaxed 200 poses of the adsorbed gas. 7 of the lowest paths were then tried in DFT. The record gives one that runs downhill from the gas if there is one, and otherwise the lowest, preferring those without side reactions. Each saddle has a negative curvature in DFT, and was followed down on both sides. A lower path, or another reaction altogether, may exist. Any barrier between the gas and the path's start wasn't searched for in DFT.", "zero_point_terms": "They are harmonic, from the vibrations of 9 atoms at and around the reacting bonds, with all the others held. Each is for r²SCAN+rVV10's own states, and needn't suit a method whose value is between others."}, "known_errors": ["This sort of step hasn't been checked against measurements. Where 17 of our saddles' energies from the gas were set against experiments, mostly for small molecules on silicon and metals, r²SCAN+rVV10 was off by 0.38 eV on average (70% of their mean size), and too low in 16. On the same structures the error was 0.30 eV (55%) in rev-vdW-DF2, 0.28 eV (51%) in RPBE.", "In 97 random steps of this kind, searched with one potential, a second search with twice the tries found a path more than 0.1 eV lower, or one with no barrier, in 16, where barriers averaged 0.9 eV. Three slower ones hadn't ended, and neither search can find a mechanism that wasn't among its routes.", "On our structures, mostly of non-metals, VASP's single points repeated 133 of r²SCAN+rVV10's barriers to 0.008 eV on average (1% of their mean size), and 159 reaction energies to 0.012 eV (1%). A finer k-mesh moved such values by under 0.01 eV on average (under 1%), and by 0.17 eV at most.", "Energies are electronic ones, extrapolated to no smearing, with no zero-point, thermal or entropy terms and no spin–orbit coupling. They hold for this slab and coverage, and the slab's size wasn't varied for this case."], "doubts": ["Ozone is partly a diradical, which one determinant describes poorly, so its barriers are less sure than the others'.", "Some of these results are doubtful; see the notes after them."], "reacting_bonds": {"site_and_mechanism": "at a CH₃ bonded to one Hf and one N", "bonds_to_form": ["C137–O155", "H140–O157"], "bonds_to_break": ["C137–H140"]}, "outcome": "One saddle was found on the path.", "values": [{"quantity": "barrier", "definition": "The energy of the saddle less that of the adsorbed complex. The path itself starts 1.08 eV above the latter, and no barrier between those two was calculated.", "eV": {"r²SCAN+rVV10": 1.3, "HSE06-D3(BJ)": 1.24, "rev-vdW-DF2": 1.0, "RPBE": 0.89}, "agreement": "The slab's 3 methods with dispersion span 0.30 eV, or 23% of r²SCAN+rVV10's value.", "zero_point_term_to_add_eV": {"r²SCAN+rVV10": -0.13}}, {"quantity": "saddle's energy from the gas", "definition": "The energy of the saddle less that of the reactants apart. It's negative where the saddle lies below the gas's level.", "eV": {"r²SCAN+rVV10": -0.12, "HSE06-D3(BJ)": 0.15, "rev-vdW-DF2": -0.07, "RPBE": 0.3}, "agreement": "The slab's 3 methods with dispersion disagree on the sign, and span 0.27 eV, or 225% of r²SCAN+rVV10's value. RPBE, without dispersion, has the opposite sign to r²SCAN+rVV10.", "zero_point_term_to_add_eV": {"r²SCAN+rVV10": -0.11}}, {"quantity": "reverse barrier", "definition": "The energy of the saddle less that of the path's end.", "eV": {"r²SCAN+rVV10": 2.03, "HSE06-D3(BJ)": 2.34, "rev-vdW-DF2": 1.83, "RPBE": 1.66}, "agreement": "The slab's 3 methods with dispersion span 0.51 eV, or 25% of r²SCAN+rVV10's value.", "zero_point_term_to_add_eV": {"r²SCAN+rVV10": -0.24}}, {"quantity": "adsorption energy, with the surface already a radical", "definition": "The energy of the adsorbed complex less that of the reactants apart. In that state the surface already has unpaired spins, so the gas isn't merely adsorbed. Only places near the reacting sites were searched.", "eV": {"r²SCAN+rVV10": -1.42, "HSE06-D3(BJ)": -1.1, "rev-vdW-DF2": -1.07, "RPBE": -0.59}, "agreement": "The slab's 3 methods with dispersion agree on the sign, and span 0.35 eV, or 25% of r²SCAN+rVV10's value. RPBE, without dispersion, has the same sign as r²SCAN+rVV10.", "zero_point_term_to_add_eV": {"r²SCAN+rVV10": 0.02}}, {"quantity": "reaction energy", "definition": "The energy of the path's end less that of the reactants apart. It's negative where the step releases energy. The product is the minimum in which this path ends, and may not be the lowest.", "eV": {"r²SCAN+rVV10": -2.15, "HSE06-D3(BJ)": -2.19, "rev-vdW-DF2": -1.9, "RPBE": -1.36}, "agreement": "The slab's 3 methods with dispersion agree on the sign, and span 0.29 eV, or 13% of r²SCAN+rVV10's value. RPBE, without dispersion, has the same sign as r²SCAN+rVV10.", "zero_point_term_to_add_eV": {"r²SCAN+rVV10": 0.12}}, {"quantity": "reaction energy to the lowest product found", "definition": "The same equation's energy, to the lowest product of a separate search over sites and conformers, which a learned potential proposed and DFT relaxed. No path to that product was calculated. This case's series take this value. Its route or site, before it relaxed: at a CH₃ bonded to one N. In it C146 is bonded to H150, H149, N147 and O155; H151 is bonded to O157; O155 is bonded to O156 and C146; O157 is bonded to H151, O156 and Hf102. It's the lower of the two in r²SCAN+rVV10, but in RPBE the product of the plain reaction energy lies lower.", "eV": {"r²SCAN+rVV10": -2.58, "HSE06-D3(BJ)": -2.5, "rev-vdW-DF2": -2.18, "RPBE": -1.12}, "agreement": "The slab's 3 methods with dispersion agree on the sign, and span 0.40 eV, or 16% of r²SCAN+rVV10's value. RPBE, without dispersion, has the same sign as r²SCAN+rVV10."}], "rate_constants": {"about": "log₁₀ of rates in s⁻¹ over one saddle at one site, by harmonic transition-state theory. Each takes its method's energies, and r²SCAN+rVV10's quantum vibrations of the atoms that the zero-point terms cover, with those under 50 cm⁻¹ raised to that. The spread is that of the methods with dispersion. It isn't the whole error, since tunnelling, other paths, anharmonic motion and the other atoms' entropy are left out. None is given where a barrier is too low for the theory, or from a molecule that the method binds by under 3kT. They haven't been checked against measurements, and aren't rates of growth or etching.", "tables": [{"of": "From the gas over the saddle. It's for a free site and an ideal gas at 1 Torr, and holds while adsorbed molecules mostly desorb again. None is given where they would mostly fill the site.", "rates": [{"celsius": 200, "log10_per_second": {"r²SCAN+rVV10": null, "HSE06-D3(BJ)": null, "rev-vdW-DF2": 3.8, "RPBE": -0.1}}, {"celsius": 300, "log10_per_second": {"r²SCAN+rVV10": null, "HSE06-D3(BJ)": 1.7, "rev-vdW-DF2": 3.6, "RPBE": 0.4}}, {"celsius": 400, "log10_per_second": {"r²SCAN+rVV10": 3.9, "HSE06-D3(BJ)": 1.9, "rev-vdW-DF2": 3.5, "RPBE": 0.8}, "spread_in_decades": 2.0}]}, {"of": "From the adsorbed complex over the saddle. The molecule can desorb instead, so this doesn't rank gases by how readily they react.", "rates": [{"celsius": 100, "log10_per_second": {"r²SCAN+rVV10": -2.7, "HSE06-D3(BJ)": -1.9, "rev-vdW-DF2": 1.4, "RPBE": 3.0}, "spread_in_decades": 4.1}, {"celsius": 200, "log10_per_second": {"r²SCAN+rVV10": 0.7, "HSE06-D3(BJ)": 1.3, "rev-vdW-DF2": 3.9, "RPBE": 5.2}, "spread_in_decades": 3.2}, {"celsius": 300, "log10_per_second": {"r²SCAN+rVV10": 2.9, "HSE06-D3(BJ)": 3.4, "rev-vdW-DF2": 5.6, "RPBE": 6.6}, "spread_in_decades": 2.7}, {"celsius": 400, "log10_per_second": {"r²SCAN+rVV10": 4.5, "HSE06-D3(BJ)": 4.9, "rev-vdW-DF2": 6.8, "RPBE": 7.6}, "spread_in_decades": 2.3}]}, {"of": "Backwards from the path's end over the saddle.", "rates": [{"celsius": 100, "log10_per_second": {"r²SCAN+rVV10": -11.0, "HSE06-D3(BJ)": -15.2, "rev-vdW-DF2": -8.4, "RPBE": -6.0}, "spread_in_decades": 6.8}, {"celsius": 200, "log10_per_second": {"r²SCAN+rVV10": -5.8, "HSE06-D3(BJ)": -9.1, "rev-vdW-DF2": -3.7, "RPBE": -1.8}, "spread_in_decades": 5.4}, {"celsius": 300, "log10_per_second": {"r²SCAN+rVV10": -2.4, "HSE06-D3(BJ)": -5.1, "rev-vdW-DF2": -0.6, "RPBE": 0.9}, "spread_in_decades": 4.5}, {"celsius": 400, "log10_per_second": {"r²SCAN+rVV10": 0.1, "HSE06-D3(BJ)": -2.2, "rev-vdW-DF2": 1.5, "RPBE": 2.8}, "spread_in_decades": 3.7}]}]}, "notes": ["Where two minima follow each other on the path, the saddle between them wasn't located. They can differ in conformation or in bonding.", "In rev-vdW-DF2 the atoms' moments differ much from r²SCAN+rVV10's in the saddle.", "RPBE's values are less sure, since the program warned of the adsorbed complex (changed order)."], "states": {"about": "All of these are r²SCAN+rVV10's, unless a key names another method. An atom's number is its place in the cell, and a bonded neighbour is any atom within about 1.3 times the sum of the covalent radii, which at a saddle can be a mere contact. Energies count from the surface before the step, with any arriving gas far away. An imaginary wavenumber is from DFT's curvature along a direction that the optimiser's model gave, so its size is a lower limit. Stiff vibrations are the harmonic ones above 1300 cm⁻¹, of the atoms around the reacting bonds alone. Atoms' moments are Hirshfeld's. A slab's gap and edges are those of the whole thin slab at its k-points, surface states and underside included, so they aren't the material's own. Where a molecule has no bound empty level, its LUMO is a state of its box. The dipole is the whole cell's, and is positive where its positive end is on top.", "in_order": [{"state": "the surface before the step", "is": "a minimum", "lengths_Å": {"C137–H140": 1.09}, "stiff_vibrations_per_cm": [1438, 1477, 1516, 2976, 3050, 3070], "bonded_neighbours_Å": {"C137": "H142 1.09, H140 1.09, H141 1.10, N138 1.48, Hf126 2.73", "H140": "C137 1.09"}, "bader_charges_e": {"C137": 0.25, "H140": 0.04}, "gap_eV": {"r²SCAN+rVV10": 4.08, "HSE06-D3(BJ)": 5.04}, "band_edges_from_the_vacuum_eV": {"r²SCAN+rVV10": {"highest_filled": -5.77, "lowest_empty": -1.7}, "HSE06-D3(BJ)": {"highest_filled": -6.34, "lowest_empty": -1.3}}, "dipole_e_Å": 0.38}, {"state": "the arriving gas", "is": "a molecule of O₃", "bonded_neighbours_Å": {"O155": "O156 1.27", "O157": "O156 1.27"}, "bader_charges_e": {"O155": -0.1, "O157": -0.1}, "moments_muB": {"molecule": 0.0, "O155": 0.34, "O157": -0.34}, "homo_lumo_gap_eV": {"r²SCAN+rVV10": 2.37, "HSE06-D3(BJ)": 4.42}}, {"state": "the adsorbed complex", "is": "a minimum off the path, the lowest that was found with the gas whole, which may lie at another site", "energy_eV": -1.42, "lengths_Å": {"O155–Hf108": 2.1, "O156–Hf108": 3.02}, "stiff_vibrations_per_cm": [1392, 1441, 1495, 2972, 3029, 3098], "bonded_neighbours_Å": {"Hf108": "O95 2.07, O155 2.10, O82 2.13, O87 2.15, O110 2.18, O115 2.19, O113 2.22", "O155": "O156 1.46, Hf108 2.10", "O156": "O157 1.27, O155 1.46"}, "bader_charges_e": {"Hf108": 2.74, "O155": -0.61, "O156": 0.09, "sum over the atoms from the gas": -0.77}, "moments_muB": {"cell": 0.0, "N138": 0.56, "O157": -0.49, "O156": -0.4}, "gap_eV": {"r²SCAN+rVV10": 1.04, "HSE06-D3(BJ)": 2.09}, "dipole_e_Å": 0.49, "other_bonds_since_the_reactants": "Hf108–O155 formed, and Hf100–N138 parted"}, {"state": "the path's start", "is": "a minimum", "energy_eV": -0.34, "lengths_Å": {"C137–O155": 3.61, "H140–O157": 2.05, "C137–H140": 1.11}}, {"state": "the saddle", "is": "a saddle", "energy_eV": -0.12, "lengths_Å": {"C137–O155": 3.36, "H140–O157": 1.28, "C137–H140": 1.3}, "angles_deg": {"H140–C137–O155": 42, "C137–H140–O157": 160}, "imaginary_wavenumber_per_cm": 973, "stiff_vibrations_per_cm": [1361, 1448, 1492, 2999, 3108], "bonded_neighbours_Å": {"C137": "H142 1.09, H141 1.10, H140 1.30, N138 1.40, Hf126 2.80", "H140": "C137 1.30", "O155": "O156 1.29", "O157": "O156 1.38"}, "bader_charges_e": {"C137": 0.21, "H140": 0.32, "O155": -0.24, "O157": -0.39, "sum over the atoms from the gas": -0.55}, "moments_muB": {"cell": 0.0, "O155": 0.42, "O156": 0.25, "C137": -0.19, "N138": -0.17}, "gap_eV": {"r²SCAN+rVV10": 1.4, "HSE06-D3(BJ)": 2.37}, "dipole_e_Å": -0.29}, {"state": "intermediate 1", "is": "a minimum", "energy_eV": -0.49, "lengths_Å": {"C137–O155": 3.31, "H140–O157": 0.98, "C137–H140": 2.4}}, {"state": "the path's end", "is": "a minimum", "energy_eV": -2.15, "lengths_Å": {"C137–O155": 1.48, "H140–O157": 0.97, "C137–H140": 3.54}, "stiff_vibrations_per_cm": [1324, 1364, 1423, 1515, 3049, 3117, 3705], "bonded_neighbours_Å": {"C137": "H141 1.09, H142 1.09, N138 1.44, O155 1.48", "H140": "O157 0.97", "O155": "O156 1.42, C137 1.48", "O157": "H140 0.97, O156 1.45"}, "bader_charges_e": {"C137": 0.7, "H140": 0.57, "O155": -0.53, "O157": -0.57, "sum over the atoms from the gas": -1.16}, "gap_eV": {"r²SCAN+rVV10": 3.94, "HSE06-D3(BJ)": 4.85}, "dipole_e_Å": 0.27}]}, "structures": {"about": "Positions in Å of the reacting groups and the atoms that hold them, with the vacuum along +z. The slab is periodic in its plane, so two bonded atoms may be printed a cell apart. The minima and saddles are r²SCAN+rVV10's.", "the path's start": "Hf126 -2.19 8.74 17.71; C137 0.32 7.57 17.80; N138 -0.93 6.93 17.39; H140 0.35 7.75 18.89; H141 1.18 6.93 17.58; H142 0.48 8.51 17.27; O155 0.44 5.47 20.74; O156 1.53 6.07 20.46; O157 1.51 7.35 20.54", "the saddle": "Hf126 -2.21 8.74 17.72; C137 0.32 7.54 17.73; N138 -0.91 6.93 17.44; H140 0.50 7.95 18.96; H141 1.17 6.86 17.75; H142 0.52 8.45 17.16; O155 0.93 6.21 20.75; O156 1.74 7.14 20.40; O157 1.10 8.30 20.03", "the path's end": "Hf126 -2.21 8.75 17.71; C137 0.42 7.50 17.70; N138 -0.90 6.98 17.43; H140 2.51 9.35 19.87; H141 1.20 6.79 17.43; H142 0.58 8.45 17.21; O155 0.61 7.71 19.15; O156 1.99 7.59 19.42; O157 2.64 8.84 19.06"}, "notes_on_the_results": {"doubts": ["The path's start lies 1.08 eV above the adsorbed complex. No path up to it was converged, so a higher saddle may lie there. Or a much easier way may start from that complex.", "In the adsorbed complex the surface's own atoms have moments of 1.0 μB in all, where they had almost none. So an electron has already passed, or a bond has opened, and any value that counts from that state isn't from the unreacted gas.", "One of the potential's lowest adsorbed complexes reacted as DFT relaxed it, by this step or another, so there may be a way with no barrier, or a deeper well before the saddle."]}, "run_times": ["search for the lowest product with the learned potential PET-MAD and D3(BJ), 2 runs (157 to 164 atoms): 456 to 758 s each on 16 vCPUs (AMD EPYC, Intel Xeon).", "first guesses at the step's saddles with the learned potential PET-MAD and D3(BJ), 2 runs (157 to 164 atoms): 675 to 849 s each on 16 vCPUs (AMD EPYC).", "relaxations with a learned potential, and not DFT, 3 runs (154 to 157 atoms): 50 to 60 s each on one shared H100.", "checks of the proposed structures with the learned potential PET-MAD and D3(BJ), 3 runs (157 to 164 atoms): 28 to 290 s each on 8 vCPUs (AMD EPYC, Intel Xeon).", "r²SCAN+rVV10 relaxation in our DFT code, with the learned potential PET-MAD choosing the steps, 14 runs (126 to 157 atoms): 44 to 960 s each on 16 vCPUs (AMD EPYC, Intel Xeon).", "r²SCAN+rVV10 single point in our DFT code, with a search for lower electronic states, 18 runs (126 to 157 atoms): 99 to 459 s each on 16 vCPUs (AMD EPYC).", "r²SCAN+rVV10 relaxation of a molecule in our DFT code, with the learned potential PET-MAD choosing the steps (38 atoms): 103 s on 16 vCPUs (AMD EPYC).", "r²SCAN+rVV10 single point of a molecule in our DFT code, with a search for lower electronic states (38 atoms): 48 s on 16 vCPUs (AMD EPYC).", "search for the step's paths with the learned potential PET-MAD and D3(BJ) (157 atoms): 22,429 s on 16 vCPUs (AMD EPYC).", "searches for saddles and their ends with a learned potential, and not DFT, 3 runs (157 atoms): 37 to 411 s each on one shared H100.", "turning groups about their bonds, with no energies: 4 s on 4 vCPUs (AMD EPYC).", "r²SCAN+rVV10 relaxation of a molecule in our DFT code, with the learned potential PET-MAD choosing the steps, 2 runs (3 atoms): 18 to 55 s each on 8 vCPUs (AMD EPYC).", "r²SCAN+rVV10 single point of a molecule in our DFT code, with a search for lower electronic states, 2 runs (3 atoms): 31 to 55 s each on 8 vCPUs (AMD EPYC).", "r²SCAN+rVV10 search for saddles and their ends in our DFT code, with the learned potential PET-MAD choosing the steps (157 atoms): 8,098 s on 16 vCPUs (AMD EPYC).", "rev-vdW-DF2 single point in our DFT code, with a search for lower electronic states, 2 runs (154 to 157 atoms): 62 to 103 s each on 16 vCPUs (AMD EPYC).", "RPBE single point in our DFT code, with a search for lower electronic states, 2 runs (154 to 157 atoms): 67 to 68 s each on 16 vCPUs (AMD EPYC).", "HSE06-D3(BJ) single point in our DFT code, with a search for lower electronic states (157 atoms): 22 s on one H100.", "ωB97M-V single point in our DFT code, with a search for lower electronic states (157 atoms): 46 s on one H200.", "rev-vdW-DF2 single point of a molecule in our DFT code, with a search for lower electronic states (3 atoms): 19 s on 8 vCPUs (AMD EPYC).", "RPBE single point of a molecule in our DFT code, with a search for lower electronic states (3 atoms): 10 s on 8 vCPUs (AMD EPYC).", "HSE06-D3(BJ) single point of a molecule in our DFT code, with a search for lower electronic states (3 atoms): 12 s on 8 vCPUs (AMD EPYC).", "HSE06-D3(BJ) single point in our DFT code, with a search for lower electronic states (154 atoms): 21 s on one H200.", "rev-vdW-DF2 single points on 3 structures in our DFT code, with a search for lower electronic states (157 atoms): 494 s on 16 vCPUs (AMD EPYC).", "RPBE single points on 3 structures in our DFT code, with a search for lower electronic states (157 atoms): 463 s on 16 vCPUs (AMD EPYC).", "HSE06-D3(BJ) single points on 3 structures in our DFT code, with a search for lower electronic states (157 atoms): 62 s on one H200.", "r²SCAN+rVV10 force constants by finite differences in our DFT code, 4 runs (154 to 157 atoms): 497 to 3,129 s each on 16 vCPUs (AMD EPYC).", "r²SCAN+rVV10 force constants by finite differences in our DFT code (3 atoms): 103 s on 8 vCPUs (AMD EPYC)."]}